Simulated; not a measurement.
{"formula": "BaSrPt2As2", "space_group": "P-3m1", "property": "electric field gradients and quadrupole couplings", "method": {"name": "r²SCAN+rVV10", "program": "dft", "known_error": "In our tests on 74 crystals, 83 quadrupole couplings of various elements lay typically 10% from the measured ones, and within 25% four times in five, though small ones can be far off."}, "notes": ["The gradients are for atoms at rest. Vzz is the tensor's principal value of largest size. A coupling is the size of eQVzz/h, for the isotope's tabulated quadrupole moment Q (Stone, IAEA, INDC(NDS)-0833, 2021).", "Spin–orbit coupling is left out, which can move the gradients at and beside Pt. In our tests it moved some heavy elements' by next to nothing, and Bi's in Bi₂Se₃ by over half."], "caution": "Some of these results are doubtful; see the notes after them.", "structure": {"cell": {"a": 4.278, "c": 9.256}, "sites": [["Ba", "1a", 0, 0, 0], ["Sr", "1b", 0, 0, 0.5], ["Pt", "2d", "1/3", "2/3", 0.263], ["As", "2d", "1/3", "2/3", 0.7422]], "relaxed_in": "r²SCAN+rVV10", "starting_structure": "a calculated one from the Alexandria database"}, "values": {"sites": {"Ba": {"Vzz_1e21_V_per_m2": -8.91, "asymmetry": 0.0, "isotope": "137Ba", "quadrupole_coupling_size_MHz": 50.9, "highest_NQR_line_MHz": 25.4}, "Sr": {"Vzz_1e21_V_per_m2": -2.53, "asymmetry": 0.0, "isotope": "87Sr", "quadrupole_coupling_size_MHz": 18.6, "highest_NQR_line_MHz": 3.11}, "Pt": {"Vzz_1e21_V_per_m2": null}, "As": {"Vzz_1e21_V_per_m2": -10.8, "asymmetry": 0.0, "Vzz_axis": "along c", "isotope": "75As", "quadrupole_coupling_size_MHz": 81.5, "highest_NQR_line_MHz": 40.8}}}, "ground_state": {"method": "r²SCAN+rVV10", "program": "dft", "energy_above_hull_meV_per_atom": 23, "magnetic_order": "none"}, "notes_on_the_results": {"notes": ["In 10²¹ V/m², Vzz comes out as +22.1 (asymmetry 0.00) at Pt. That isn't given as a value, since it's what is left of large parts that cancel, on which our codes have disagreed.", "By Löwdin's projections, As's p orbital along the axis of Vzz holds 1.38 electrons, and the two across it 1.18 each on average. These counts move charge from anions to cations, so they compare only between sites with like neighbours, and to about 0.03 electron. In our tests an imbalance of under 0.2 electron followed the gradient poorly.", "At Ba and Sr, a coarser mesh of k-points may change the gradient by up to a quarter, or by 0.04 × 10²¹ V/m² where it is small."]}, "run_times": {"this_property": ["r²SCAN+rVV10 single point with electric field gradients, 2 runs (6 atoms): 10 s (1,575 k-points) and 13 s (3,087 k-points) on 16 vCPUs (AMD EPYC).", "r²SCAN+rVV10 single point (6 atoms, 882 k-points): 21 s on 4 vCPUs (AMD EPYC).", "Together these used 7.5 vCPU-minutes."]}}